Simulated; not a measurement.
{"formula": "Mg3Si4O10(O2)", "space_group": "Cc", "property": "second-order optical susceptibility", "method": {"name": "r²SCAN perturbation theory to third order, for the electrons at low frequency with the ions held, on the structure from r²SCAN+rVV10", "program": "The DFT code, with our own scripts for the figures over directions", "known_error": "In our tests on 17 crystals with gaps over 1.5 eV in r²SCAN, a main entry was typically 15% from the one measured with infrared light and at worst 3 times it, in NaNO₂, and small entries were far rougher."}, "notes": ["The response has local fields but no excitons, and keeps r²SCAN's own gap, which is about 3.8 eV on its k-mesh, though a mesh can miss the band edges.", "d is half of χ⁽²⁾, in Voigt's notation with x along a, y along b and z normal to both. Symmetry, and Kleinman's at low frequency, gives the entries that aren't listed, and all change sign in the inverted crystal.", "A powder's d is Kurtz and Perry's root mean square over orientations, which ignores phase matching. The largest d is a size, without its sign.", "Miller's ratio is the powder's d over the cube of the mean linear susceptibility.", "The remaining notes are on the crystal's structure and ground state.", "The gap in r²SCAN+rVV10 is typically 20 to 30% too narrow, by our tests."], "structure": {"cell": {"a": 5.391, "b": 9.093, "c": 18.757, "beta": 96.66}, "sites": [["Mg", "4a", 0, 0.0072, 0], ["Mg", "4a", 0.0324, 0.3366, 0.4999], ["Mg", "4a", 0.0645, 0.3197, 0.9993], ["Si", "4a", 0.2662, 0.4951, 0.6488], ["Si", "4a", 0.2667, 0.1689, 0.1485], ["Si", "4a", 0.2973, 0.3421, 0.3508], ["Si", "4a", 0.2989, 0.3219, 0.8509], ["O", "4a", 0.029, 0.2681, 0.3228], ["O", "4a", 0.0308, 0.2465, 0.8239], ["O", "4a", 0.2314, 0.4937, 0.5611], ["O", "4a", 0.2348, 0.1715, 0.061], ["O", "4a", 0.2647, 0.3371, 0.1776], ["O", "4a", 0.2527, 0.1322, 0.5338], ["O", "4a", 0.3124, 0.0405, 0.4657], ["O", "4a", 0.2999, 0.4896, 0.8219], ["O", "4a", 0.3286, 0.3446, 0.4383], ["O", "4a", 0.3342, 0.3207, 0.9386], ["O", "4a", 0.5341, 0.4194, 0.6762], ["O", "4a", 0.5352, 0.0952, 0.1762]], "relaxed_in": "r²SCAN+rVV10", "starting_structure": "a calculated one from the Alexandria database"}, "values": {"powder_d_pm_per_V": 0.01, "largest_d_with_pump_and_harmonic_polarised_alike_pm_per_V": 0.01, "light_polarised_for_that_d": "at θ = 17° from z and φ = 180° from x", "d_pm_per_V": {"d33": -0.01, "d12": 0.0, "d11": 0.0, "d13": 0.0, "d32": 0.0, "d31": 0.0}, "refractive_indices_for_light_polarised": {"at θ = 9° from z and φ = 0° from x": 1.533, "at θ = 81° from z and φ = 180° from x": 1.571, "along b": 1.573}, "miller_ratio_pm_per_V": 0.003}, "ground_state": {"method": "r²SCAN+rVV10", "program": "dft", "energy_above_hull_meV_per_atom": 118, "magnetic_order": "none"}, "notes_on_the_results": {"notes": ["The remaining notes are on the crystal's structure and ground state.", "Another structure of this formula, one from the Materials Project in space group P-1, lies 7 meV per atom below the crystal."]}, "run_times": {"this_property": ["r²SCAN DFPT Raman tensors and χ⁽²⁾ with their ground state (38 atoms, 9 k-points, 16-point k-mesh for the density and further k-points of its own for the field's response): 3.7 min on 16 vCPUs (Intel Xeon)."]}}